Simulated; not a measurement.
{"formula": "Fe2Ni7", "space_group": "P-31m", "property": "magnetic ground state among collinear orders", "method": {"name": "r²SCAN", "program": "dft", "known_error": "On metals of V to Ni other than oxides and halides in our tests, it told rightly whether a magnet has a net moment or is an antiferromagnet in 82 of 96, made strong magnets' net moments 14% too large on average, and gave moments to 13 of 22 that have no magnetic order. Its competing phases and elements may have used one too. Put on one zero, their energies agreed within 0.13 meV per atom in nine of ten, but about one magnetic run in fifty ended in another state."}, "notes": ["The moments are spins alone, and a site's is that within a sphere whose radius is about 0.4 of its atom's shortest bond.", "A label such as Ni1 counts that element's sites, in the structure's order.", "Moments that are too large can reverse the polarisation's sign, as they do in iron.", "r²SCAN puts the magnetic metals Cr, Fe and Co too low in energy beside many of their compounds, so one that has been made can seem unstable, most of all where that element is among its competing phases.", "In our tests r²SCAN made most magnetic metals' net moments too large, a few by over half. A weak moment can be several times too large, and even a large one may not be real."], "caution": "Some of these results are doubtful; see the notes after them.", "structure": {"cell": {"a": 4.307, "c": 6.06}, "sites": [["Fe", "2c", "1/3", "2/3", 0], ["Ni", "1a", 0, 0, 0], ["Ni", "6k", 0.3368, 0, 0.332]], "relaxed_in": "r²SCAN", "starting_structure": "a calculated one from the Alexandria database"}, "values": {"magnetic_order": "ferromagnetic", "kind_of_order_is_decided_in_this_method": true, "net_moment_μB_per_formula_unit": 10.71, "magnetisation_T": 1.28, "site_moments_μB": {"Fe": 2.99, "Ni1": 0.77, "Ni2": 0.77}, "spin_polarisation_at_fermi_level_percent": -65, "list_of_orders": [{"order": "parallel spins", "energy_meV_per_magnetic_atom": 0}, {"order": "spins opposed in none of the Fe–Fe pairs at 2.49 Å and half at 6.05 Å", "energy_meV_per_magnetic_atom": 15.3}, {"order": "spins opposed in none of the Fe–Fe pairs at 2.49 Å and all at 6.05 Å", "energy_meV_per_magnetic_atom": 36}, {"order": "spins opposed in 1/3 of the Fe–Fe pairs at 2.49 Å and none at 6.05 Å", "energy_meV_per_magnetic_atom": 78}, {"order": "spins opposed in all of the Fe–Fe pairs at 2.49 Å and none at 6.05 Å", "energy_meV_per_magnetic_atom": 94}]}, "ground_state": {"method": "r²SCAN", "program": "dft", "energy_above_hull_meV_per_atom": 79}, "notes_on_the_results": {"notes": ["By their coarse meshes of k-points, the list's energies can be several meV off.", "The polarisation is averaged over about 0.1 eV, and is negative since it favours the minority spin.", "This is the lowest state found from 11 collinear starts. The list's distances and energies, per Fe or Ni atom, are from rougher runs with fewer k-points, on the structure relaxed from parallel spins. With the two compared states relaxed and with the full k-points, the best other state of short period lies 34 meV per Fe or Ni atom higher. An order that turns over less often, as with two layers up and two down, lies closer to parallel spins, at +14.2 meV per Fe or Ni atom with the full k-points, but isn't counted as the best other state. The list leaves out further states, from +91 up."]}}